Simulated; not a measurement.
{"formula": "HfMnNiAl5", "space_group": "I4mm", "property": "magnetocrystalline anisotropy and orbital moments", "method": {"name": "r²SCAN with spin–orbit coupling, in the projected form, by second variation, summed by tetrahedra", "program": "dft", "known_error": "On 20 ferromagnetic metals in our tests, given their measured structures and orders, it had the measured easy direction for 16 and the anisotropy constant within a factor of two for 10, but another order can reverse its sign. r²SCAN has no unique form for spins that can tilt. On 60 random magnets with small cells, in the DFT code but with smearing, older PAW data and coarser k-meshes, the spin–orbit part in its multicollinear form, which we trust less, differed from the projected form's by a median of 21%, and had the other sign for 6. In the projected form, second variation came within 10% of self-consistent runs for 56 of the 58 of those that had both."}, "notes": ["With so heavy an element, second variation can be a third off a self-consistent result.", "The anisotropy is for 0 K, and includes the dipolar energy. We haven't tested the orbital moments against measurements.", "An element's sites are numbered as they come in the structure.", "The remaining notes are on the crystal's structure and ground state.", "r²SCAN can give a metal moments that are too large, or that the real one lacks, and can choose the wrong order."], "values": {"anisotropy_constant_MJ_per_m3": -0.62, "anisotropy_energy_meV_per_magnetic_atom": -0.46, "easy_plane_at_right_angles_to": "c", "direction_is_clear_of_the_k_point_error": true, "field_that_turns_it_out_of_the_plane_T": 5.0, "spin_magnetisation_T": 0.32, "orbital_moments_μB": {"spins along c": {"Hf": 0.006, "Mn": 0.028, "Ni": 0.01}, "spins along a": {"Hf": 0.005, "Mn": 0.03, "Ni": 0.018}}}, "structure": {"cell": {"a": 3.987, "c": 14.912}, "sites": [["Hf", "2a", 0, 0, 0], ["Mn", "2a", 0, 0, 0.2406], ["Ni", "2a", 0, 0, 0.7548], ["Al", "2a", 0, 0, 0.4924], ["Al", "4b", 0, 0.5, 0.1386], ["Al", "4b", 0, 0.5, 0.354]], "relaxed_in": "r²SCAN", "starting_structure": "a calculated one from the Open Quantum Materials Database"}, "ground_state": {"method": "r²SCAN", "program": "dft", "energy_above_hull_meV_per_atom": 60, "magnetic_order": "ferromagnetic"}, "notes_on_the_results": {"notes": ["Spin–orbit coupling is added to the collinear state by second variation. In r²SCAN the spin moments within atomic spheres are Hf 0.05, Mn 3.04, Ni 0.22, Al2 −0.03 μB.", "The spins lie in the plane at right angles to c. Along c they cost 0.46 meV per magnetic atom more, so K = −0.62 MJ/m³, to within about 0.03 from the k-points and how they are summed.", "In meV per magnetic atom, the energy along a less that along c is made of −0.377 from spin–orbit coupling in second variation with smearing, −0.051 from removing the smearing and −0.033 from the dipolar fields between the atoms (without a sample's shape). Half the change in each element's spin–orbit energy is Hf −0.164, Mn −0.002, Ni −0.214, Al −0.001. That splits what two elements cause together equally between them, and would add up to the first part if second order were exact.", "Orbital moments are means over a site's atoms, projected on orthogonalised (Löwdin) atomic orbitals, in second variation, and positive where parallel to the atom's spin.", "As a magnet it has no easy axis, and so no magnetic hardness.", "The dipolar part is summed over the spin density of the run without spin–orbit coupling. It leaves out each atom's field on itself, taking an atom to be all the points that lie nearest to it.", "In its projected form, r²SCAN sees the spin density only along the direction that is being tested, so a tilt of the spins away from that direction has no exchange field.", "The finest k-mesh has 4,096 points. The directions' energies are summed on it by tetrahedra, which have no smearing but converge more slowly with the k-mesh. The density, the spin and orbital moments and the elements' shares have a Gaussian smearing of 0.1 eV. The PAW data and the cutoff, of 528 eV, are the defaults of the DFT code."]}, "run_times": {"this_property": ["r²SCAN single point (8 atoms, 512 k-points, spin-polarised): 73 s on 4 vCPUs (Intel Xeon).", "NumPy and SciPy, dipolar sum over the spin density: 9 s on 4 vCPUs (Intel Xeon).", "r²SCAN single point with force-theorem magnetic anisotropy, continued from the converged state, 2 runs (8 atoms, 512 k-points, spin-polarised): 3.0 min and 9.6 min (4,096-point k-mesh for the non-self-consistent bands) on 4 vCPUs (Intel Xeon).", "Together these used 56 vCPU-minutes."]}}